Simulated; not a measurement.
{"formula": "Zr3NiIr2Zn2In", "space_group": "Amm2", "property": "orbital make-up of the electronic states", "method": {"name": "r²SCAN, with Löwdin's projections of the states", "program": "our DFT code", "known_error": "In our tests on 61 crystals, our DFT code and VASP agreed within 0.05 eV on a centre and 1 point on a share nine times in ten, but another choice of orbitals often changes a share by 10 to 60% of itself, and typically moves a centre by 0.1 eV, or by 0.3 for an early metal's d and 0.7 for a metal's p."}, "notes": ["Our DFT code projects the states on free atoms' orbitals, made orthogonal by Löwdin's method, and our own script averages over energy, so counts and shares are approximate.", "A shell's centre is the mean energy of the middle 80% of its filled states, over all its element's atoms, and its marks are the means around their 10% and 90% points. Its count includes its share of the bonds, so a formally empty shell has one too.", "In our tests against measurement (in arXiv:1505.05245 and arXiv:2007.11150), r²SCAN put the d states of Zn and Cd 1.6 to 3.2 eV too high.", "Energies are from the Fermi level, and states are counted down to −12 eV, or −17 for Zr 4d, Zn 3d, In 5s and In 5p. A shell may have gaps between its marks, so its centre is a mean and needn't be a level. Weight in a distant band can pull a mark far out, and the centre too.", "Densities of states are of both spins, and are converged to about 5%, except beside narrow peaks and in dips. Those at the Fermi level are averaged over about 0.1 eV, so beside a steep edge they take in its tail.", "The rest of the states lies in shells that aren't named, such as most elements' outer s, or in no orbital, as between the atoms. Most metals' empty p shells aren't projected on, so their neighbours' counts and shares take in part of that weight.", "These states are calculated without spin–orbit coupling, which would split In 5p and Ir 5d."], "values": {"filled_shells": {"Zr 4d": {"electrons_per_atom": 3.2, "centre_eV": -2.55, "lower_mark_eV": -5.3, "upper_mark_eV": -0.4}, "Ni 3d": {"electrons_per_atom": 9.0, "centre_eV": -1.74, "lower_mark_eV": -2.8, "upper_mark_eV": -0.9}, "Ir 5d": {"electrons_per_atom": 8.0, "centre_eV": -3.09, "lower_mark_eV": -4.5, "upper_mark_eV": -1.6}, "Zn 3d": {"electrons_per_atom": 9.9, "centre_eV": -7.12, "lower_mark_eV": -7.3, "upper_mark_eV": -6.8}, "In 5s": {"electrons_per_atom": 1.2, "centre_eV": -6.28, "lower_mark_eV": -8.5, "upper_mark_eV": -2.0}, "In 5p": {"electrons_per_atom": 2.5, "centre_eV": -3.16, "lower_mark_eV": -6.5, "upper_mark_eV": -0.4}}, "states_at_the_fermi_level_per_eV_per_atom": 0.6, "mean_states_per_eV_per_atom_in_ranges_from_the_fermi_level": {"−1.5 to 0 eV": 0.7, "−0.3 to 0 eV": 0.63, "0 to 0.3 eV": 0.58, "0 to 1.5 eV": 0.46}, "shares_at_the_fermi_level_percent": {"Zr 4d": 46, "Ir 5d": 14, "In 5p": 9, "Ni 3d": 8, "In 5s": 1, "the rest": 21}, "states_at_the_fermi_level_per_eV_per_atom_of_its_element": {"Zr 4d": 0.83, "Ni 3d": 0.43, "Ir 5d": 0.38, "Zn 3d": 0.012, "In 5s": 0.042, "In 5p": 0.48}}, "structure": {"cell": {"a": 3.34, "b": 12.699, "c": 7.295}, "sites": [["Zr", "2a", 0, 0, 0], ["Zr", "4d", 0, 0.2081, 0.4104], ["Ni", "2a", 0, 0, 0.6339], ["Ir", "4e", 0.5, 0.1668, 0.1076], ["Zn", "4e", 0.5, 0.13, 0.7356], ["In", "2b", 0.5, 0, 0.3652]], "relaxed_in": "r²SCAN", "starting_structure": "a calculated one from the Open Quantum Materials Database"}, "ground_state": {"method": "r²SCAN", "program": "our DFT code", "energy_above_hull_meV_per_atom": 41, "magnetic_order": "none"}, "notes_on_the_results": {"notes": ["Within 1.5 eV of the Fermi level the density of states, per eV and atom and averaged over about 0.1 eV, is highest (1.55) at the lower end of that range. Within 1.5 eV of the Fermi level it is lowest (0.25) at +0.70 eV."]}, "run_times": {"this_property": ["Our DFT code, r²SCAN single point with density of states (9 atoms, 396 k-points, 2,420-point k-mesh for the density of states): 61 s on 16 vCPUs (AMD EPYC)."]}}